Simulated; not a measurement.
{"series": "A molecule breaks one of a surface atom's bonds (the etchant: HX; the proton's relay: none; the surface: Ge(110), with one H on each top Ge atom; the site: 1; the bond: to *Ge (a back bond); the atom's end groups: X; the atom's bonds to the solid: 3)", "what_changes": "the halogen X", "about": "These values are gathered from the members' own records, and the series may have further members that aren't given here. A pair of members is compared in the methods that have both. The methods disagree on it if two put it in opposite orders, each by more than any stated margin, and it's otherwise too close to tell if one is within that margin. Signs are counted likewise. A percentage is null where the mean size is within the margin. Agreement between methods doesn't show that they're right.", "quantities": [{"quantity": "the barrier from the lowest earlier minimum on the surface to the saddle, in eV", "methods_and_checks": ["Plane-wave PAW DFT on slabs in VASP 6.6.1, with no zero-point terms. A learned potential proposed the structures, r²SCAN+rVV10 converged them, and any other method is a single point on those. Where 17 saddles from the same search were set against experiments, mostly for small molecules on silicon and metals, r²SCAN+rVV10's energy from the gas was off by 0.38 eV on average (70% of their mean size), and too low in 16. Against seven measured activation energies of eliminations from silanes, halodisilanes and germanes in the gas, r²SCAN+rVV10 with zero-point terms was off by 0.18 eV on average (8%), and missed our mark on the changes between like reactions (0.28 eV off, or about 100% of their mean size). On those molecules ωB97M-V (7%) and CCSD(T) (5%) met our marks. The highest step of one atom's removal didn't predict the measured activation energies of eight whole etches of Si and SiO₂, and missed our mark. Three of those, all by halogens or their atoms, had a stage for which no path to a stable product was found, and the other five were off by 0.8 eV on average (about 80%). These checks, and any counts of repeated searches, are from calculations in our DFT code, another code. The quickest 26 of 28 steps that were searched afresh in both codes had the same sort of outcome, though in one a search found only a part of the path. Their r²SCAN+rVV10 barriers and other energies differed by a mean 0.018 eV (under 2%), and by at most 0.05 eV but for two reaction energies (0.13 and 0.28 eV), whose searches probably found different products. The other 2 weren't compared. RPBE has no dispersion term, so can put a state that dispersion binds, as it does a large adsorbed molecule, far too high. The methods' agreement is therefore also counted without it. A value “on a cluster” is a hybrid's on the slab, corrected to the named method on a cluster that is cut from it, and so isn't independent of that hybrid's."], "members": [{"member": "F", "r²SCAN+rVV10": 1.77, "HSE06-D3(BJ)": 1.9, "rev-vdW-DF2": 1.63, "RPBE": 1.74, "ωB97M-V on a cluster": 1.95}, {"member": "Cl", "r²SCAN+rVV10": 1.94, "HSE06-D3(BJ)": 1.98, "rev-vdW-DF2": 1.7, "RPBE": 1.93, "ωB97M-V on a cluster": 2.16}, {"member": "Br", "r²SCAN+rVV10": 1.94, "HSE06-D3(BJ)": 1.98, "rev-vdW-DF2": 1.7, "RPBE": 2.0, "ωB97M-V on a cluster": 2.19}, {"member": "I", "note": "Its own record lists a doubt.", "r²SCAN+rVV10": 1.95, "HSE06-D3(BJ)": 1.92, "rev-vdW-DF2": 1.65, "RPBE": 1.96, "ωB97M-V on a cluster": 2.21}], "agreement": {"margin": 0.03, "all methods but RPBE and ωB97M-V on a cluster": {"on_each_member's_sign": {"agree": 4, "disagree": 0}, "on_each_pair's_order": {"agree": 2, "disagree": 0, "too_close_to_tell": 4}}, "all methods": {"on_each_member's_sign": {"agree": 4, "disagree": 0}, "on_each_pair's_order": {"agree": 2, "disagree": 1, "too_close_to_tell": 3}}, "HSE06-D3(BJ) against r²SCAN+rVV10": {"on_each_member's_sign": {"agree": 4, "disagree": 0}, "on_each_pair's_order": {"agree": 2, "disagree": 0, "too_close_to_tell": 4}, "mean_difference": 0.045, "mean_absolute_difference_as_percent_of_the_mean_size": 3.2, "mean_absolute_difference_in_changes_between_members_as_percent_of_their_mean_size": 88.9}, "rev-vdW-DF2 against r²SCAN+rVV10": {"on_each_member's_sign": {"agree": 4, "disagree": 0}, "on_each_pair's_order": {"agree": 2, "disagree": 0, "too_close_to_tell": 4}, "mean_difference": -0.23, "mean_absolute_difference_as_percent_of_the_mean_size": 12.1, "mean_absolute_difference_in_changes_between_members_as_percent_of_their_mean_size": 88.9}, "RPBE against r²SCAN+rVV10": {"on_each_member's_sign": {"agree": 4, "disagree": 0}, "on_each_pair's_order": {"agree": 3, "disagree": 0, "too_close_to_tell": 3}, "mean_difference": 0.0075, "mean_absolute_difference_as_percent_of_the_mean_size": 1.4, "mean_absolute_difference_in_changes_between_members_as_percent_of_their_mean_size": 53.7}, "ωB97M-V on a cluster against r²SCAN+rVV10": {"on_each_member's_sign": {"agree": 4, "disagree": 0}, "on_each_pair's_order": {"agree": 3, "disagree": 0, "too_close_to_tell": 3}, "mean_difference": 0.228, "mean_absolute_difference_as_percent_of_the_mean_size": 12.0, "mean_absolute_difference_in_changes_between_members_as_percent_of_their_mean_size": 50.0}}}, {"quantity": "the largest rise on the whole way from the reactants to the products, any desorption included, in eV", "methods_and_checks": ["Plane-wave PAW DFT on slabs in VASP 6.6.1, with no zero-point terms. A learned potential proposed the structures, r²SCAN+rVV10 converged them, and any other method is a single point on those. Where 17 saddles from the same search were set against experiments, mostly for small molecules on silicon and metals, r²SCAN+rVV10's energy from the gas was off by 0.38 eV on average (70% of their mean size), and too low in 16. Against seven measured activation energies of eliminations from silanes, halodisilanes and germanes in the gas, r²SCAN+rVV10 with zero-point terms was off by 0.18 eV on average (8%), and missed our mark on the changes between like reactions (0.28 eV off, or about 100% of their mean size). On those molecules ωB97M-V (7%) and CCSD(T) (5%) met our marks. The highest step of one atom's removal didn't predict the measured activation energies of eight whole etches of Si and SiO₂, and missed our mark. Three of those, all by halogens or their atoms, had a stage for which no path to a stable product was found, and the other five were off by 0.8 eV on average (about 80%). These checks, and any counts of repeated searches, are from calculations in our DFT code, another code. The quickest 26 of 28 steps that were searched afresh in both codes had the same sort of outcome, though in one a search found only a part of the path. Their r²SCAN+rVV10 barriers and other energies differed by a mean 0.018 eV (under 2%), and by at most 0.05 eV but for two reaction energies (0.13 and 0.28 eV), whose searches probably found different products. The other 2 weren't compared. RPBE has no dispersion term, so can put a state that dispersion binds, as it does a large adsorbed molecule, far too high. The methods' agreement is therefore also counted without it. A value “on a cluster” is a hybrid's on the slab, corrected to the named method on a cluster that is cut from it, and so isn't independent of that hybrid's."], "members": [{"member": "F", "r²SCAN+rVV10": 1.77, "HSE06-D3(BJ)": 1.9, "rev-vdW-DF2": 1.63, "RPBE": 1.74, "ωB97M-V on a cluster": 1.95}, {"member": "Cl", "r²SCAN+rVV10": 1.94, "HSE06-D3(BJ)": 1.98, "rev-vdW-DF2": 1.7, "RPBE": 1.93, "ωB97M-V on a cluster": 2.16}, {"member": "Br", "r²SCAN+rVV10": 1.94, "HSE06-D3(BJ)": 1.98, "rev-vdW-DF2": 1.7, "RPBE": 2.0, "ωB97M-V on a cluster": 2.19}, {"member": "I", "note": "Its own record lists a doubt.", "r²SCAN+rVV10": 1.95, "HSE06-D3(BJ)": 1.92, "rev-vdW-DF2": 1.65, "RPBE": 2.02, "ωB97M-V on a cluster": 2.21}], "agreement": {"margin": 0.03, "all methods but RPBE and ωB97M-V on a cluster": {"on_each_member's_sign": {"agree": 4, "disagree": 0}, "on_each_pair's_order": {"agree": 2, "disagree": 0, "too_close_to_tell": 4}}, "all methods": {"on_each_member's_sign": {"agree": 4, "disagree": 0}, "on_each_pair's_order": {"agree": 2, "disagree": 1, "too_close_to_tell": 3}}, "HSE06-D3(BJ) against r²SCAN+rVV10": {"on_each_member's_sign": {"agree": 4, "disagree": 0}, "on_each_pair's_order": {"agree": 2, "disagree": 0, "too_close_to_tell": 4}, "mean_difference": 0.045, "mean_absolute_difference_as_percent_of_the_mean_size": 3.2, "mean_absolute_difference_in_changes_between_members_as_percent_of_their_mean_size": 88.9}, "rev-vdW-DF2 against r²SCAN+rVV10": {"on_each_member's_sign": {"agree": 4, "disagree": 0}, "on_each_pair's_order": {"agree": 2, "disagree": 0, "too_close_to_tell": 4}, "mean_difference": -0.23, "mean_absolute_difference_as_percent_of_the_mean_size": 12.1, "mean_absolute_difference_in_changes_between_members_as_percent_of_their_mean_size": 88.9}, "RPBE against r²SCAN+rVV10": {"on_each_member's_sign": {"agree": 4, "disagree": 0}, "on_each_pair's_order": {"agree": 3, "disagree": 0, "too_close_to_tell": 3}, "mean_difference": 0.0225, "mean_absolute_difference_as_percent_of_the_mean_size": 2.2, "mean_absolute_difference_in_changes_between_members_as_percent_of_their_mean_size": 68.5}, "ωB97M-V on a cluster against r²SCAN+rVV10": {"on_each_member's_sign": {"agree": 4, "disagree": 0}, "on_each_pair's_order": {"agree": 3, "disagree": 0, "too_close_to_tell": 3}, "mean_difference": 0.228, "mean_absolute_difference_as_percent_of_the_mean_size": 12.0, "mean_absolute_difference_in_changes_between_members_as_percent_of_their_mean_size": 50.0}}}, {"quantity": "the saddle's energy from the gas, in eV", "methods_and_checks": ["Plane-wave PAW DFT on slabs in VASP 6.6.1, with no zero-point terms. A learned potential proposed the structures, r²SCAN+rVV10 converged them, and any other method is a single point on those. Where 17 saddles from the same search were set against experiments, mostly for small molecules on silicon and metals, r²SCAN+rVV10's energy from the gas was off by 0.38 eV on average (70% of their mean size), and too low in 16. Against seven measured activation energies of eliminations from silanes, halodisilanes and germanes in the gas, r²SCAN+rVV10 with zero-point terms was off by 0.18 eV on average (8%), and missed our mark on the changes between like reactions (0.28 eV off, or about 100% of their mean size). On those molecules ωB97M-V (7%) and CCSD(T) (5%) met our marks. The highest step of one atom's removal didn't predict the measured activation energies of eight whole etches of Si and SiO₂, and missed our mark. Three of those, all by halogens or their atoms, had a stage for which no path to a stable product was found, and the other five were off by 0.8 eV on average (about 80%). These checks, and any counts of repeated searches, are from calculations in our DFT code, another code. The quickest 26 of 28 steps that were searched afresh in both codes had the same sort of outcome, though in one a search found only a part of the path. Their r²SCAN+rVV10 barriers and other energies differed by a mean 0.018 eV (under 2%), and by at most 0.05 eV but for two reaction energies (0.13 and 0.28 eV), whose searches probably found different products. The other 2 weren't compared. RPBE has no dispersion term, so can put a state that dispersion binds, as it does a large adsorbed molecule, far too high. The methods' agreement is therefore also counted without it. A value “on a cluster” is a hybrid's on the slab, corrected to the named method on a cluster that is cut from it, and so isn't independent of that hybrid's."], "members": [{"member": "F", "r²SCAN+rVV10": 1.33, "HSE06-D3(BJ)": 1.5, "rev-vdW-DF2": 1.24, "RPBE": 1.56, "ωB97M-V on a cluster": 1.57}, {"member": "Cl", "r²SCAN+rVV10": 1.71, "HSE06-D3(BJ)": 1.75, "rev-vdW-DF2": 1.49, "RPBE": 1.95, "ωB97M-V on a cluster": 1.97}, {"member": "Br", "r²SCAN+rVV10": 1.72, "HSE06-D3(BJ)": 1.72, "rev-vdW-DF2": 1.46, "RPBE": 1.98, "ωB97M-V on a cluster": 1.97}, {"member": "I", "note": "Its own record lists a doubt.", "r²SCAN+rVV10": 1.75, "HSE06-D3(BJ)": 1.65, "rev-vdW-DF2": 1.42, "RPBE": 2.02, "ωB97M-V on a cluster": 1.96}], "agreement": {"margin": 0.03, "all methods but RPBE and ωB97M-V on a cluster": {"on_each_member's_sign": {"agree": 4, "disagree": 0}, "on_each_pair's_order": {"agree": 3, "disagree": 1, "too_close_to_tell": 2}}, "all methods": {"on_each_member's_sign": {"agree": 4, "disagree": 0}, "on_each_pair's_order": {"agree": 3, "disagree": 2, "too_close_to_tell": 1}}, "HSE06-D3(BJ) against r²SCAN+rVV10": {"on_each_member's_sign": {"agree": 4, "disagree": 0}, "on_each_pair's_order": {"agree": 3, "disagree": 1, "too_close_to_tell": 2}, "mean_difference": 0.0275, "mean_absolute_difference_as_percent_of_the_mean_size": 4.8, "mean_absolute_difference_in_changes_between_members_as_percent_of_their_mean_size": 66.9}, "rev-vdW-DF2 against r²SCAN+rVV10": {"on_each_member's_sign": {"agree": 4, "disagree": 0}, "on_each_pair's_order": {"agree": 3, "disagree": 1, "too_close_to_tell": 2}, "mean_difference": -0.225, "mean_absolute_difference_as_percent_of_the_mean_size": 13.8, "mean_absolute_difference_in_changes_between_members_as_percent_of_their_mean_size": 59.8}, "RPBE against r²SCAN+rVV10": {"on_each_member's_sign": {"agree": 4, "disagree": 0}, "on_each_pair's_order": {"agree": 4, "disagree": 0, "too_close_to_tell": 2}, "mean_difference": 0.25, "mean_absolute_difference_as_percent_of_the_mean_size": 15.4, "mean_absolute_difference_in_changes_between_members_as_percent_of_their_mean_size": 11.0}, "ωB97M-V on a cluster against r²SCAN+rVV10": {"on_each_member's_sign": {"agree": 4, "disagree": 0}, "on_each_pair's_order": {"agree": 3, "disagree": 0, "too_close_to_tell": 3}, "mean_difference": 0.24, "mean_absolute_difference_as_percent_of_the_mean_size": 14.7, "mean_absolute_difference_in_changes_between_members_as_percent_of_their_mean_size": 12.6}}}, {"quantity": "the adsorption energy, in eV", "methods_and_checks": ["Plane-wave PAW DFT on slabs in VASP 6.6.1, with no zero-point terms. A learned potential proposed the structures, r²SCAN+rVV10 converged them, and any other method is a single point on those. Where 17 saddles from the same search were set against experiments, mostly for small molecules on silicon and metals, r²SCAN+rVV10's energy from the gas was off by 0.38 eV on average (70% of their mean size), and too low in 16. Against seven measured activation energies of eliminations from silanes, halodisilanes and germanes in the gas, r²SCAN+rVV10 with zero-point terms was off by 0.18 eV on average (8%), and missed our mark on the changes between like reactions (0.28 eV off, or about 100% of their mean size). On those molecules ωB97M-V (7%) and CCSD(T) (5%) met our marks. The highest step of one atom's removal didn't predict the measured activation energies of eight whole etches of Si and SiO₂, and missed our mark. Three of those, all by halogens or their atoms, had a stage for which no path to a stable product was found, and the other five were off by 0.8 eV on average (about 80%). These checks, and any counts of repeated searches, are from calculations in our DFT code, another code. The quickest 26 of 28 steps that were searched afresh in both codes had the same sort of outcome, though in one a search found only a part of the path. Their r²SCAN+rVV10 barriers and other energies differed by a mean 0.018 eV (under 2%), and by at most 0.05 eV but for two reaction energies (0.13 and 0.28 eV), whose searches probably found different products. The other 2 weren't compared. RPBE has no dispersion term, so can put a state that dispersion binds, as it does a large adsorbed molecule, far too high. The methods' agreement is therefore also counted without it. A value “on a cluster” is a hybrid's on the slab, corrected to the named method on a cluster that is cut from it, and so isn't independent of that hybrid's."], "members": [{"member": "F", "r²SCAN+rVV10": -0.43, "HSE06-D3(BJ)": -0.4, "rev-vdW-DF2": -0.39, "RPBE": -0.18, "ωB97M-V on a cluster": -0.38}, {"member": "Cl", "r²SCAN+rVV10": -0.22, "HSE06-D3(BJ)": -0.23, "rev-vdW-DF2": -0.22, "RPBE": 0.02, "ωB97M-V on a cluster": -0.2}, {"member": "Br", "r²SCAN+rVV10": -0.22, "HSE06-D3(BJ)": -0.27, "rev-vdW-DF2": -0.23, "RPBE": -0.01, "ωB97M-V on a cluster": -0.22}, {"member": "I", "note": "Its own record lists a doubt.", "r²SCAN+rVV10": -0.2, "HSE06-D3(BJ)": -0.27, "rev-vdW-DF2": -0.23, "RPBE": 0.05, "ωB97M-V on a cluster": -0.24}], "agreement": {"margin": 0.03, "all methods but RPBE and ωB97M-V on a cluster": {"on_each_member's_sign": {"agree": 4, "disagree": 0}, "on_each_pair's_order": {"agree": 3, "disagree": 0, "too_close_to_tell": 3}}, "all methods": {"on_each_member's_sign": {"agree": 1, "disagree": 1, "too_close_to_tell": 2}, "on_each_pair's_order": {"agree": 3, "disagree": 0, "too_close_to_tell": 3}}, "HSE06-D3(BJ) against r²SCAN+rVV10": {"on_each_member's_sign": {"agree": 4, "disagree": 0}, "on_each_pair's_order": {"agree": 3, "disagree": 0, "too_close_to_tell": 3}, "mean_difference": -0.025, "mean_absolute_difference_as_percent_of_the_mean_size": 15.0, "mean_absolute_difference_in_changes_between_members_as_percent_of_their_mean_size": 49.3}, "rev-vdW-DF2 against r²SCAN+rVV10": {"on_each_member's_sign": {"agree": 4, "disagree": 0}, "on_each_pair's_order": {"agree": 3, "disagree": 0, "too_close_to_tell": 3}, "mean_difference": 0.0, "mean_absolute_difference_as_percent_of_the_mean_size": 7.5, "mean_absolute_difference_in_changes_between_members_as_percent_of_their_mean_size": 31.9}, "RPBE against r²SCAN+rVV10": {"on_each_member's_sign": {"agree": 1, "disagree": 1, "too_close_to_tell": 2}, "on_each_pair's_order": {"agree": 3, "disagree": 0, "too_close_to_tell": 3}, "mean_difference": 0.237, "mean_absolute_difference_as_percent_of_the_mean_size": 88.8, "mean_absolute_difference_in_changes_between_members_as_percent_of_their_mean_size": 18.8}, "ωB97M-V on a cluster against r²SCAN+rVV10": {"on_each_member's_sign": {"agree": 4, "disagree": 0}, "on_each_pair's_order": {"agree": 3, "disagree": 0, "too_close_to_tell": 3}, "mean_difference": 0.0075, "mean_absolute_difference_as_percent_of_the_mean_size": 10.3, "mean_absolute_difference_in_changes_between_members_as_percent_of_their_mean_size": 42.0}}}, {"quantity": "the reaction energy, in eV", "methods_and_checks": ["Plane-wave PAW DFT on slabs in VASP 6.6.1, with no zero-point terms. A learned potential proposed the structures, r²SCAN+rVV10 converged them, and any other method is a single point on those. Where 17 saddles from the same search were set against experiments, mostly for small molecules on silicon and metals, r²SCAN+rVV10's energy from the gas was off by 0.38 eV on average (70% of their mean size), and too low in 16. Against seven measured activation energies of eliminations from silanes, halodisilanes and germanes in the gas, r²SCAN+rVV10 with zero-point terms was off by 0.18 eV on average (8%), and missed our mark on the changes between like reactions (0.28 eV off, or about 100% of their mean size). On those molecules ωB97M-V (7%) and CCSD(T) (5%) met our marks. The highest step of one atom's removal didn't predict the measured activation energies of eight whole etches of Si and SiO₂, and missed our mark. Three of those, all by halogens or their atoms, had a stage for which no path to a stable product was found, and the other five were off by 0.8 eV on average (about 80%). These checks, and any counts of repeated searches, are from calculations in our DFT code, another code. The quickest 26 of 28 steps that were searched afresh in both codes had the same sort of outcome, though in one a search found only a part of the path. Their r²SCAN+rVV10 barriers and other energies differed by a mean 0.018 eV (under 2%), and by at most 0.05 eV but for two reaction energies (0.13 and 0.28 eV), whose searches probably found different products. The other 2 weren't compared. RPBE has no dispersion term, so can put a state that dispersion binds, as it does a large adsorbed molecule, far too high. The methods' agreement is therefore also counted without it. A value “on a cluster” is a hybrid's on the slab, corrected to the named method on a cluster that is cut from it, and so isn't independent of that hybrid's."], "members": [{"member": "F", "r²SCAN+rVV10": -0.05, "HSE06-D3(BJ)": 0.13, "rev-vdW-DF2": -0.01, "RPBE": 0.15, "ωB97M-V on a cluster": -0.01}, {"member": "Cl", "r²SCAN+rVV10": -0.1, "HSE06-D3(BJ)": -0.02, "rev-vdW-DF2": -0.11, "RPBE": 0.17, "ωB97M-V on a cluster": -0.07}, {"member": "Br", "r²SCAN+rVV10": -0.22, "HSE06-D3(BJ)": -0.19, "rev-vdW-DF2": -0.26, "RPBE": 0.07, "ωB97M-V on a cluster": -0.21}, {"member": "I", "note": "Its own record lists a doubt.", "r²SCAN+rVV10": -0.23, "HSE06-D3(BJ)": -0.28, "rev-vdW-DF2": -0.3, "RPBE": 0.09, "ωB97M-V on a cluster": -0.26}], "agreement": {"margin": 0.03, "all methods but RPBE and ωB97M-V on a cluster": {"on_each_member's_sign": {"agree": 2, "disagree": 1, "too_close_to_tell": 1}, "on_each_pair's_order": {"agree": 5, "disagree": 0, "too_close_to_tell": 1}}, "all methods": {"on_each_member's_sign": {"agree": 0, "disagree": 4}, "on_each_pair's_order": {"agree": 4, "disagree": 0, "too_close_to_tell": 2}}, "HSE06-D3(BJ) against r²SCAN+rVV10": {"on_each_member's_sign": {"agree": 2, "disagree": 1, "too_close_to_tell": 1}, "on_each_pair's_order": {"agree": 5, "disagree": 0, "too_close_to_tell": 1}, "mean_difference": 0.06, "mean_absolute_difference_as_percent_of_the_mean_size": 56.7, "mean_absolute_difference_in_changes_between_members_as_percent_of_their_mean_size": 112.1}, "rev-vdW-DF2 against r²SCAN+rVV10": {"on_each_member's_sign": {"agree": 3, "disagree": 0, "too_close_to_tell": 1}, "on_each_pair's_order": {"agree": 5, "disagree": 0, "too_close_to_tell": 1}, "mean_difference": -0.02, "mean_absolute_difference_as_percent_of_the_mean_size": 26.7, "mean_absolute_difference_in_changes_between_members_as_percent_of_their_mean_size": 54.5}, "RPBE against r²SCAN+rVV10": {"on_each_member's_sign": {"agree": 0, "disagree": 4}, "on_each_pair's_order": {"agree": 4, "disagree": 0, "too_close_to_tell": 2}, "mean_difference": 0.27, "mean_absolute_difference_as_percent_of_the_mean_size": 180.0, "mean_absolute_difference_in_changes_between_members_as_percent_of_their_mean_size": 57.6}, "ωB97M-V on a cluster against r²SCAN+rVV10": {"on_each_member's_sign": {"agree": 3, "disagree": 0, "too_close_to_tell": 1}, "on_each_pair's_order": {"agree": 5, "disagree": 0, "too_close_to_tell": 1}, "mean_difference": 0.0125, "mean_absolute_difference_as_percent_of_the_mean_size": 18.3, "mean_absolute_difference_in_changes_between_members_as_percent_of_their_mean_size": 34.8}}}]}